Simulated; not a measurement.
{"formula": "Cs2BaNp2O7", "space_group": "I4/mmm", "property": "refractive index and optical absorption", "method": {"name": "r²SCAN by independent particles, moved to HSE06's gap, without excitons, local fields, phonons or spin–orbit coupling", "program": "dft", "known_error": "In our test on PbTe, whose gap spin–orbit coupling nearly closes, this method falsely made it a solar cell of 28% efficiency."}, "notes": ["Spin–orbit coupling, which is left out, splits a partly filled f shell, and may change the gap and this spectrum markedly.", "The onsets share the error of HSE06's gap. We have no test on such magnets, and in our tests on four magnetic dioxides of actinides HSE06 missed the measured gap by 0.3 eV on average.", "The remaining notes are on the crystal's structure and ground state.", "A partly filled 5f shell has several states in r²SCAN, and a calculation can end in one that is up to 0.1 eV per atom above the lowest, with another gap and another ranking of the magnetic orders.", "The ground state's moments on neptunium are the spins alone, without the orbital moments that spin–orbit coupling brings. The real moments on neptunium, and their order, may be quite different, or they may vanish.", "r²SCAN puts the filled 5f levels of neptunium too high and the empty ones too low, so the real gap may be much wider than r²SCAN's, as it was by 1.5 to 2 eV in our tests of three dioxides.", "The ground state's two gaps alone don't show whether spin–orbit coupling has inverted the bands.", "With spin–orbit coupling a gap in r²SCAN is usually too narrow, unless the bands are inverted, so it needn't be nearer the real one than the gap without.", "r²SCAN can choose the wrong magnetic order, or give one to a crystal that really has none."], "caution": "Some of these results are doubtful; see the notes after them.", "values": {"refractive_index_at_long_wavelengths": 1.94, "electronic_permittivity": 3.78, "refractive_index_at_589_nm": 1.99, "refractive_index_at_589_nm_by_polarisation": {"across c": 1.97, "along c": 2.02}, "birefringence_at_long_wavelengths": 0.055, "birefringence_at_589_nm": 0.051, "abbe_number": 28, "onset_of_direct_absorption_at_1_per_μm_eV": 3.15, "onset_above_band_gap_eV": 0.03, "onset_of_direct_absorption_at_10_per_μm_eV": 3.96, "direct_absorption_at_589_nm_per_μm": 0, "efficiency_of_an_ideal_solar_cell_0.5_μm_thick_by_direct_absorption_percent": 1.9}, "structure": {"cell": {"a": 4.396, "c": 23.516}, "sites": [["Cs", "4e", 0, 0, 0.1911], ["Ba", "2a", 0, 0, 0], ["Np", "4e", 0, 0, 0.4086], ["O", "2b", 0, 0, 0.5], ["O", "4e", 0, 0, 0.3257], ["O", "8g", 0, 0.5, 0.0835]], "relaxed_in": "r²SCAN", "starting_structure": "a calculated one from the Alexandria database"}, "ground_state": {"method": "r²SCAN", "program": "dft", "energy_above_hull_meV_per_atom": 24, "magnetic_order": "antiferromagnetic"}, "notes_on_the_results": {"notes": ["Spin–orbit coupling takes much of r²SCAN's gap, so this spectrum, which lacks it, may be far from the real one.", "Every transition is moved up by 2.33 eV, which makes the least direct gap 3.15 eV, as in HSE06. The band gap in HSE06 is 3.11 eV, and without phonons nothing is absorbed between the two.", "The transition across r²SCAN's least direct gap is weak: its Kane energy 2|p|²/m is 0.01 eV, as a mean over polarisations (0.02 across c and 0.00 along c). That is summed over the 4 transitions within about 0.03 eV of the lowest. The first transition at that point whose mean Kane energy is 1 eV or more lies 2.26 eV higher.", "Some polarisation reaches 1 per μm at 3.15 eV, and at 3.25 eV all of them do, a spread of 0.10 eV. By axis, it is first reached at 3.15 eV across c and 3.25 eV along c.", "Up to 10 eV, the mean ε₂, smoothed by 0.1 eV, has 7 peaks, of which the lowest in energy and the most prominent are 0.67 at 3.9 eV, 3.9 at 6.4 eV, 3.7 at 7.5 eV and 4.3 at 9.4 eV.", "Sunlight (AM1.5G) offers 1.3 mA/cm² above the band gap of 3.11 eV, of which a film 500 nm thick on a mirror, with no reflection at its front, absorbs 0.7. With only the radiative loss of a perfect absorber with that gap, a film's efficiency would be 1.9%. That is as uncertain as the absorption near the edge.", "The shift exceeds the gap that it corrects, so the strength of the absorption near the edge is uncertain. Where that absorption is strong, the index is uncertain too, even at long wavelengths. In a magnet one shift for all transitions is crude, and those within an ion's own shell, which colour many such crystals, are missing. With Np, spin–orbit coupling could lower the edge by anything from almost nothing to about 1.2 eV, and no value from this spectrum is corrected for that. If p, d or f levels of Np form a band edge, spin–orbit coupling mixes them, which can brighten a weak or forbidden transition, though not one that parity forbids, and can shrink the spread between polarisations. r²SCAN misplaces the f levels of Np, so the transitions from or to them are unreliable.", "The remaining notes are on the crystal's structure and ground state.", "In rougher runs, whose k-points may differ, another magnetic order lies only 0.1 meV per Np above the one that is given, and has a gap in r²SCAN that is about 0.3 eV narrower."]}, "run_times": {"this_property": ["HSE06 single point with band energies, 2 runs (24 atoms, 20 k-points, bands at 4 k-points, spin-polarised): 6.8 to 10 min each on 16 vCPUs.", "PBEsol+U single point, 2 runs (24 atoms, 9 k-points, spin-polarised): 25 to 29 s each on 4 vCPUs (Intel Xeon).", "PBEsol+U search for the lowest filling of the orbitals (24 atoms, 9 k-points, spin-polarised, light settings): 2.9 min on 4 vCPUs (Intel Xeon).", "r²SCAN single point with independent-particle optics, 2 runs (24 atoms, 256 k-points, spin-polarised): 57 s (1 k-point for the optics, 92 empty bands) and 2.4 h (147 empty bands, k·p interpolation between the k-points) on 16 vCPUs.", "Together these used 43 vCPU-hours."]}}